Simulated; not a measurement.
{"formula": "CsNa3Pb4Cl12", "space_group": "Im-3", "property": "orbital make-up of the electronic states", "method": {"name": "r²SCAN+rVV10, with Löwdin's projections of the states", "program": "our DFT code", "known_error": "In our tests on 61 crystals, our DFT code and VASP agreed within 0.05 eV on a centre and 1 point on a share nine times in ten, but another choice of orbitals often changes a share by 10 to 60% of itself, and typically moves a centre by 0.1 eV, or by 0.3 for an early metal's d and 0.7 for a metal's p."}, "notes": ["Our DFT code projects the states on free atoms' orbitals, made orthogonal by Löwdin's method, and our own script averages over energy, so counts and shares are approximate.", "A shell's centre is the mean energy of the middle 80% of its filled states, over all its element's atoms, and its marks are the means around their 10% and 90% points. Its count includes its share of the bonds, so a formally empty shell has one too.", "Energies are from the valence-band top, and states are counted down to −17 eV. A shell may have gaps between its marks, so its centre is a mean and needn't be a level. Weight in a distant band can pull a mark far out, and the centre too.", "The shares of the highest filled and the lowest empty state are means over any states that are degenerate with them. Those within 0.3 eV can differ, since a flatter band nearby can outweigh that state.", "The rest of the states lies in shells that aren't named, such as most elements' outer s, or in no orbital, as between the atoms. Most metals' empty p shells aren't projected on, so their neighbours' counts and shares take in part of that weight.", "The empty d shell of Cs isn't projected on, so the other atoms' shares take in part of that weight.", "These states are calculated without spin–orbit coupling, which would split Cs 5p and Pb 6p.", "The remaining notes are on the crystal's structure and ground state.", "Without spin–orbit coupling, the gap in r²SCAN+rVV10 of a halide of Tl or Pb is typically about 10% too narrow.", "With spin–orbit coupling a gap in r²SCAN+rVV10 is usually too narrow, so it needn't be nearer the real one than the gap without."], "structure": {"cell": {"a": 10.666}, "sites": [["Cs", "2a", 0, 0, 0], ["Na", "6b", 0, 0.5, 0.5], ["Pb", "8c", 0.25, 0.25, 0.25], ["Cl", "24g", 0, 0.1736, 0.3114]], "relaxed_in": "r²SCAN+rVV10", "starting_structure": "a calculated one from the Alexandria database"}, "values": {"filled_shells": {"Cs 5p": {"electrons_per_atom": 6.0, "centre_eV": -7.43, "lower_mark_eV": -7.5, "upper_mark_eV": -7.4}, "Pb 6s": {"electrons_per_atom": 2.0, "centre_eV": -6.49, "lower_mark_eV": -8.6, "upper_mark_eV": -1.0}, "Pb 6p": {"electrons_per_atom": 1.3, "centre_eV": null, "lower_mark_eV": null, "upper_mark_eV": -2.6}, "Cl 3p": {"electrons_per_atom": 5.6, "centre_eV": -2.49, "lower_mark_eV": -3.8, "upper_mark_eV": -1.6}}, "shares_within_0.3_eV_of_the_valence_band_top_percent": {"Cl 3p": 70, "Pb 6s": 28, "Pb 6p": 2, "the rest": 1}, "shares_within_0.3_eV_of_the_conduction_band_bottom_percent": {"Pb 6p": 78, "Cl 3p": 7, "the rest": 15}, "shares_of_the_highest_filled_state_percent": {"Cl 3p": 71, "Pb 6s": 29}, "shares_of_the_lowest_empty_state_percent": {"Pb 6p": 84, "Cl 3p": 6, "the rest": 11}}, "ground_state": {"method": "r²SCAN+rVV10", "program": "our DFT code", "energy_above_hull_meV_per_atom": 69, "magnetic_order": "none"}, "notes_on_the_results": {"notes": ["Part of Pb 6p lies far down, among the s bands, which pull its lower mark down to −14.8 eV, and can pull its centre too, which comes out at −5.18 eV, so neither is given as a value.", "The highest energy at which Cs 5p holds most of the states is −7.38 eV, with no empty range between that and the next filled states."]}, "run_times": {"this_property": ["Our DFT code, r²SCAN+rVV10 single point with density of states (20 atoms, 4×4×4 k-mesh, 8×8×8 k-mesh for the density of states): 40 s on 16 vCPUs (Intel Xeon)."]}}